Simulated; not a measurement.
{"formula": "Ba2SrIrO6", "space_group": "Fm-3m", "property": "band gap", "method": {"name": "HSE06, without phonons or spin–orbit coupling", "program": "dft", "known_error": "In our one test on a magnet of a 4d or 5d metal HSE06's gap was about 2 eV wider than the measured one, and in 44 magnetic insulators of 3d metals it missed by 0.7 eV on average."}, "notes": ["Whether the gap is direct is judged in the zone of the magnetic cell, which is twice as large as the crystal's primitive cell and folds its bands.", "Spin–orbit coupling, which is left out, may change this gap.", "The remaining notes are on the crystal's structure and ground state.", "A real form can lie above another if it is made at high pressure or temperature. DFT can also misrank two forms, as r²SCAN puts rutile above anatase, and hcp Co above bcc.", "The magnetic orders were compared without spin–orbit coupling, which is strong on Ir, and can change which is lowest.", "r²SCAN can choose the wrong magnetic order, or give one to a crystal that really has none."], "caution": "The crystal's structure or ground state is in some doubt; see the notes after the results.", "values": {"band_gap_eV": 1.78, "gap_type": "indirect", "least_direct_gap_eV": 1.93, "band_gap_with_spin_orbit_eV": null}, "structure": {"cell": {"a": 8.567}, "sites": [["Ba", "8c", 0.25, 0.25, 0.25], ["Sr", "4a", 0, 0, 0], ["Ir", "4b", 0.5, 0.5, 0.5], ["O", "24e", 0.2758, 0, 0]], "relaxed_in": "r²SCAN", "starting_structure": "a measured one from the Crystallography Open Database"}, "ground_state": {"method": "r²SCAN", "program": "dft", "energy_above_hull_meV_per_atom": 10, "band_gap_eV": 0.61, "band_gap_with_spin_orbit_eV": 0.53, "magnetic_order": "antiferromagnetic", "kind_of_order_is_decided_in_this_method": false}, "notes_on_the_results": {"notes": ["HSE06 with spin–orbit coupling isn't set up here for magnets. The change that the coupling makes in r²SCAN would leave a gap of 1.69 eV, but what it does to this partly filled shell there needn't hold in HSE06.", "The remaining notes are on the crystal's structure and ground state.", "The crystal's relaxation began in space group R-3m with 10 atoms in the primitive cell, and ended within 0.03 Å of the higher symmetry of space group Fm-3m.", "The crystal lies 10 meV per atom above another structure of this formula, one from our own calculations in space group C2/m.", "The magnetic order is undecided, since the states that were compared may fill their orbitals differently."]}, "run_times": {"this_property": ["HSE06 single point with band energies (20 atoms, 24 k-points, bands at 2 k-points, spin-polarised): 3.6 min on 16 vCPUs (AMD EPYC)."]}}